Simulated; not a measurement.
{"formula": "ZrO2", "space_group": "Pbca", "property": "point defect", "of": {"defect": "O vacancy", "site": ["O", "8c", 0.1277, 0.7104, 0.3742]}, "method": {"name": "HSE06 supercell at one k-point, with the atoms held where r²SCAN left them after a search in PBEsol, and corrected for its size", "program": "VASP 6.6.1, with our DFT code for the band gap and the permittivities, and pydefect 0.10.1 for the correction", "known_error": "Seven anion vacancies' levels were 0.5 eV from measured ones on average."}, "notes": ["The remaining notes are on the crystal's structure and ground state.", "The gap in r²SCAN is typically 20 to 30% too narrow, by our tests."], "caution": "Some of these results are doubtful; see the notes after them.", "structure": {"cell": {"a": 5.099, "b": 10.092, "c": 5.27}, "sites": [["Zr", "8c", 0.247, 0.1156, 0.0342], ["O", "8c", 0.0021, 0.0222, 0.7388], ["O", "8c", 0.1277, 0.7104, 0.3742]], "relaxed_in": "r²SCAN", "starting_structure": "a calculated one from the Materials Project"}, "values": {"host_band_gap_eV": 5.38, "stable_charges": [2, 1, 0], "further_charges_may_be_stable": true, "transition_levels": [{"charges": "+2/+1", "above_valence_band_eV": 3.76, "below_conduction_band_eV": 1.62}, {"charges": "+1/0", "above_valence_band_eV": 4.2, "below_conduction_band_eV": 1.18}]}, "ground_state": {"method": "r²SCAN", "program": "our DFT code", "energy_above_hull_meV_per_atom": 13, "magnetic_order": "none"}, "notes_on_the_results": {"notes": ["Charges from +2 to 0 were calculated, in a supercell of 96 atoms whose images lie 10.5 Å apart. There, at one mean-value k-point, away from Γ, VASP relaxed seven defect structures with PBEsol, and then, with r²SCAN, the best at each charge that the defect held. A relaxation stops, often at its first step in the second functional, once it is predicted to gain under 4 meV more in the first or 8 meV in the second, and that gain is counted. One that runs out of steps may have up to 50 meV left. The size correction (after Kumagai and Oba) uses a static permittivity of 22 to 28 by axis. Of two sites it is on the one that is lowest at a charge of +2, by 0.09 eV in PBEsol. Its other charges were started only there, and on another site its levels may differ.", "VASP then ran HSE06 on three of the defect's structures and on the perfect cell, with the atoms held. Those are the states that were stable in r²SCAN or might become so, and the hybrid hasn't tested any other charge. The valence-band top is the perfect cell's highest level, moved by r²SCAN's step from its k-point to the true top, and the gap of 5.4 eV is HSE06's by our DFT code.", "As the Fermi level rises through the gap, the defect's charge goes from +2 to +1, then 0. (+2/+1) lies 3.76 eV above the valence-band top and 1.62 eV below the conduction-band bottom. (+1/0) lies 4.20 eV above the valence-band top and 1.18 eV below the conduction-band bottom. No negative state was found to be stable in the gap.", "Counting from the valence-band top, the study from r²SCAN's energies, in the same gap, has (+2/+1) at 3.65 eV; (+1/0) at 4.14 eV.", "At a charge of +2, its 3 nearest Zr (at first 2.05 to 2.19 Å away) move about 0.25 Å outwards. At a charge of +1, with one unpaired electron and 68% of the atoms' spin on three Zr, its 3 nearest Zr (at first 2.05 to 2.19 Å away) move about 0.1 Å outwards. At a charge of 0, its 3 nearest Zr (at first 2.05 to 2.19 Å away) move by under 0.05 Å on average.", "No run was made at a negative charge, since the search stops where PBEsol shows no level of the defect's own for more electrons, so such a state isn't ruled out.", "HSE06 often makes so wide a gap too narrow, by a few tenths of an eV or, in the widest, by over 2 eV, so levels may lie further from one edge or both than is given, and one just inside the true gap may be missed.", "The remaining notes are on the crystal's structure and ground state.", "The crystal lies 13 meV per atom above another structure of this formula, a measured one (COD 2300296) in space group P2_1/c."]}, "run_times": {"this_property": ["Our DFT code, r²SCAN single point (24 atoms, 48 k-points): 15 s on 4 vCPUs (AMD EPYC).", "Our DFT code, HSE06 single point with band energies (24 atoms, 18 k-points, bands at 3 k-points): 66 s on 16 vCPUs (AMD EPYC).", "Our DFT code, r²SCAN single point with band energies (24 atoms, 64 k-points, bands at 4 k-points): 18 s on 4 vCPUs (AMD EPYC).", "Our DFT code, r²SCAN DFPT Γ-point phonons, permittivity and Born charges with their ground state (24 atoms, 48 k-points, further k-points of its own for the field's response): 71 s on 16 vCPUs (AMD EPYC).", "pydefect, finite-size charge corrections, 9 runs: 2 to 3 s each on 4 vCPUs (AMD EPYC), summing to 20 s.", "Its runs, timed or not, include those on the perfect crystal, and the semilocal search for the defect's structures."]}}